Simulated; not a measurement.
{"formula": "PrAsTe", "space_group": "Pnma", "property": "band gap", "method": {"name": "HSE06, without phonons or spin–orbit coupling, but for the values that name the coupling", "program": "our DFT code", "known_error": "We have no test on a narrow gap among heavy atoms with 4f electrons in the core, and in our tests on 56 compounds of Tl, Pb or Bi, HSE06 without spin–orbit coupling missed the measured gap by 0.5 eV on average, and was usually too wide."}, "notes": ["HSE06's band edges were sought on its k-mesh, at points where the ground state's bands lie at or near their edges, and where its own levels pointed to a narrower gap. So a place that symmetry doesn't fix is usually taken from those bands, and is only rough.", "Real 4f levels can lie within the gap, and absorb light below it.", "Coordinates of k are in the reciprocal axes of the conventional cell.", "The remaining notes are on the crystal's structure and ground state.", "Pr is calculated as trivalent, with its 4f electrons held in the core, so their moment and levels are left out. Its PAW file is pslibrary's, regenerated with an added f projector that was set by agreement with VASP.", "The ground state's values with spin–orbit coupling are our DFT code's without it, plus the changes that VASP finds in r²SCAN, since our DFT code can't add it with our PAW files that hold 4f electrons in the core."], "caution": "The crystal's structure or ground state is in some doubt; see the notes after the results.", "values": {"band_gap_eV": 0.44, "gap_type": "indirect", "valence_top_at": "near k = (0.31, 0, 0.04)", "conduction_bottom_at": "zone-boundary point k = (0.5, 0, 0.5)", "least_direct_gap_eV": 0.48, "least_direct_gap_at": "zone-boundary point k = (0.5, 0, 0.5)", "band_gap_with_spin_orbit_eV": 0.4, "least_direct_gap_with_spin_orbit_eV": 0.44}, "structure": {"cell": {"a": 7.792, "b": 4.141, "c": 10.254}, "sites": [["Pr", "4c", 0.2258, 0.25, 0.1579], ["As", "4c", 0.0908, 0.25, 0.4617], ["Te", "4c", 0.0904, 0.25, 0.8516]], "relaxed_in": "r²SCAN+rVV10", "starting_structure": "a measured one from the Crystallography Open Database"}, "ground_state": {"method": "r²SCAN+rVV10", "program": "our DFT code", "energy_above_hull_meV_per_atom": 0, "band_gap_eV": 0.24, "band_gap_with_spin_orbit_eV": 0.2, "magnetic_order_without_4f_moments": "none"}, "notes_on_the_results": {"notes": ["The gap with spin–orbit coupling is HSE06's, less the 0.04 eV that the coupling takes from the gap in VASP's r²SCAN on this structure. That is only an estimate, and may be too wide, since VASP's band edges weren't searched for. The least direct gap with it is estimated in the same way. The coupling can't be added in our DFT code, since our PAW files with 4f electrons in the core are only scalar-relativistic.", "The coupling changes the ground state's gap, and its direct gaps on average, by so little that the bands are taken not to be inverted by it.", "The remaining notes are on the crystal's structure and ground state.", "Learned potentials relaxed some other structures of this formula and put them higher, and DFT didn't calculate them, so one may still be lower.", "The ground state's band edges weren't searched for again with spin–orbit coupling, so its gap with that may be too wide."]}, "run_times": {"this_property": ["Our DFT code, HSE06 single point with band energies, 2 runs (12 atoms, 72 k-points): 5.2 min (bands at 4 k-points) and 5.9 min (bands at 5 k-points) on 16 vCPUs (AMD EPYC)."]}}